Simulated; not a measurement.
{"formula": "C4H12N10O8", "space_group": "P-1", "property": "relaxed structure and formation energy", "method": {"name": "r²SCAN+rVV10", "program": "dft", "known_error": "On molecular and organic crystals with hydrogen in our tests, none with a Hubbard U, it put 14 formation energies 0.1 eV per atom below their measured enthalpies, and made volumes 5% too small, on average. Its competing phases and elements may have used any of our builds. Put on one zero, their energies agreed within 0.13 meV per atom in nine of ten, but about one magnetic run in fifty ended in another state."}, "notes": ["The hull is built from a list of measured and predicted phases of these elements, in the same method. Most of those were relaxed by a learned potential and then loosely by DFT, which in a few left the potential's cell as it was.", "The formation energy leaves out zero-point energy, which matters with so much hydrogen, and in our tests those of compounds rich in N–H bonds lay 0.06 to 0.19 eV per atom below their measured enthalpies.", "The cohesive energy is relative to free atoms, and not to free molecules.", "An organic compound can lie far above the hull and still keep, since its bonds change only over high barriers.", "The groups are judged by their atoms' distances, and leave out bonds to metals.", "A label such as C1 counts that element's sites, in the structure's order.", "The formation energy is relative to graphite, H₂ molecules, O₂ molecules and N₂ molecules.", "Our list of phases has no other structure of this formula, so none was compared."], "caution": "Some of these results are doubtful; see the notes after them.", "structure": {"cell": {"a": 6.272, "b": 6.735, "c": 8.194, "alpha": 69.21, "beta": 84.22, "gamma": 71.49}, "sites": [["C", "2i", 0.0608, 0.3886, 0.0041], ["C", "2i", 0.21, 0.0468, 0.0768], ["H", "2i", 0.0958, 0.3103, 0.402], ["H", "2i", 0.206, 0.3246, 0.5576], ["H", "2i", 0.2803, 0.9487, 0.6173], ["H", "2i", 0.2967, 0.6739, 0.6874], ["H", "2i", 0.3759, 0.7807, 0.818], ["H", "2i", 0.4681, 0.2444, 0.3592], ["O", "2i", 0.1601, 0.4673, 0.7023], ["O", "2i", 0.2249, 0.2355, 0.4816], ["O", "2i", 0.2698, 0.7595, 0.337], ["O", "2i", 0.3651, 0.6834, 0.0976], ["N", "2i", 0.0988, 0.2033, 0.1442], ["N", "2i", 0.1533, 0.3345, 0.8598], ["N", "2i", 0.2478, 0.1151, 0.9051], ["N", "2i", 0.2861, 0.8157, 0.1781], ["N", "2i", 0.3708, 0.7883, 0.6917]], "relaxed_in": "r²SCAN+rVV10", "before_relaxation": {"source": "a measured one from the Crystallography Open Database", "space_group": "P-1", "cell": {"a": 6.445, "b": 6.668, "c": 8.355, "alpha": 70.36, "beta": 84.08, "gamma": 71.81}, "sites": [["C", "2i", 0.0614, 0.3873, 0.0025], ["C", "2i", 0.2123, 0.048, 0.0718], ["H", "2i", 0.123, 0.31, 0.403], ["H", "2i", 0.198, 0.309, 0.549], ["H", "2i", 0.284, 0.924, 0.61], ["H", "2i", 0.3, 0.682, 0.689], ["H", "2i", 0.363, 0.799, 0.787], ["H", "2i", 0.496, 0.246, 0.361], ["O", "2i", 0.1536, 0.4648, 0.7056], ["O", "2i", 0.226, 0.2376, 0.4765], ["O", "2i", 0.281, 0.7637, 0.3268], ["O", "2i", 0.369, 0.6803, 0.0932], ["N", "2i", 0.1014, 0.2033, 0.1406], ["N", "2i", 0.1502, 0.333, 0.8625], ["N", "2i", 0.2486, 0.111, 0.9052], ["N", "2i", 0.2927, 0.8148, 0.1718], ["N", "2i", 0.3636, 0.7887, 0.682]]}}, "values": {"formation_energy_eV_per_atom": -0.353, "energy_above_hull_meV_per_atom": 390, "cohesive_energy_eV_per_atom": 4.17, "band_gap_eV": 1.8, "gap_is_direct": false, "least_direct_gap_eV": 1.96, "density_g_per_cm3": 1.78, "volume_Å3_per_atom": 9.02, "magnetic_order": "none", "covalent_groups_of_non_metals_per_formula_unit": {"C4N8O6": 1, "H2O": 2, "NH4": 2}, "dimensions_of_bonding": 0, "is_polar": false, "nearest_neighbours_Å": {"H–O": 0.97, "H–N": 1.02, "O–N": 1.22, "C–N": 1.33, "N–N": 1.33}, "neighbours": {"C1": "2 N at 1.33 and 1.38 Å and 1 C at 1.43 Å", "C2": "3 N (1 at 1.33, 1 at 1.34 and 1 at 1.43 Å)", "H1": "1 O at 0.97 Å, facing 1 O at 1.84 Å (O–H···O 157°)", "H2": "1 O at 0.98 Å, facing 1 O at 1.73 Å (O–H···O 175°)", "H3 and H4": "1 N at 1.03 to 1.04 Å, facing 1 O at 1.79 to 1.82 Å (N–H···O 159 to 174°)", "H5": "1 N at 1.02 Å, facing 1 O at 2.15 Å (N–H···O 165°)", "H6": "1 N at 1.04 Å, facing 1 O at 1.74 Å (N–H···O 166°)", "O1, O3 and O4": "1 N at 1.22 to 1.29 Å", "O2": "2 H at 0.97 and 0.98 Å (105° apart)", "N1": "2 C at 1.33 Å (102° apart)", "N2": "1 O at 1.29 Å, 1 N at 1.33 Å and 1 C at 1.38 Å", "N3": "1 N at 1.33 Å and 1 C at 1.34 Å (N–N–C 102°)", "N4": "2 O at 1.22 and 1.24 Å (124° apart) and 1 C at 1.43 Å", "N5": "4 H (1 at 1.02, 1 at 1.03 and 2 at 1.04 Å)"}, "lowest_mixture_of_other_formulas": [{"formula": "NH4HCO3", "space_group": "Pccn", "share_of_atoms": 0.588, "formation_energy_eV_per_atom": -0.965, "structure_is_from": "the Materials Project"}, {"formula": "C3H3O3N3", "space_group": "C2/c", "share_of_atoms": 0.235, "formation_energy_eV_per_atom": -0.711, "structure_is_from": "the Materials Project"}, {"formula": "N2", "space_group": "P4_2/mnm", "share_of_atoms": 0.176, "formation_energy_eV_per_atom": -0.047, "structure_is_from": "the Materials Project"}], "energy_above_that_mixture_meV_per_atom": 390}, "measured": ["Measured at 173 K: a = 6.445 Å, b = 6.668 Å, c = 8.355 Å, α = 70.36°, β = 84.08° and γ = 71.81° (Journal of the American Chemical Society, 2013; COD 4120034). The relaxed volume is 4.5% smaller. In the measured cell, the relaxed fractional coordinates put every atom but H within 0.11 Å of its measured place, and every H within 0.26 Å. A measured place of H is often rough, above all where it was found with X-rays, which hardly see H and put it too near the atom that it is bonded to.", "Measured: volume 9.45 Å³/atom (173 K, diffraction)."], "notes_on_the_results": {"notes": ["DFT reaches this structure both by itself and after a learned potential has taken the relaxation's first steps. No distortion of lower symmetry was looked for, except any that an order of spins or orbitals brings, so the crystal may be unstable against one.", "The strongest bonds, judged by their lengths, form separate C₄O₆N₈, NH₄ and H₂O groups, and the shortest contact between those is H–O at 1.73 Å. Between atoms other than H it is O–O at 2.71 Å.", "The relaxed crystal is itself among the listed phases, and the Materials Project or the COD lists a sample in its space group.", "No moments survive from a start with parallel spins.", "The band gap is indirect, from the zone-boundary point k = (0, 0.5, 0.5) to the zone-boundary point k = (0, 0, 0.5). The least direct gap lies at the zone-boundary point k = (0, 0.5, 0.5). Here k is in the reciprocal axes of the conventional cell.", "In our tests on crystals of molecules, so narrow a gap in r²SCAN+rVV10 was typically 25 to 40% narrower than HSE06's, which may itself be too narrow."]}, "run_times": {"relaxation_and_ground_state": ["The learned potential PET-MAD, first guess at the structure, which DFT may not use (34 atoms): 19 s on 4 vCPUs (Intel Xeon).", "r²SCAN+rVV10 single point, 2 runs (34 atoms, 36 k-points, spin-polarised): 9 to 11 s each on 16 vCPUs (AMD EPYC).", "r²SCAN+rVV10 relaxation, 4 runs (34 atoms): from 11 s (24 k-points, 7 steps) to 23 s (36 k-points, 13 steps) on 16 vCPUs (AMD EPYC), summing to 60 s.", "r²SCAN+rVV10 single point with band energies, 2 runs (34 atoms, 36 k-points): 11 s (bands at 60 k-points) and 12 s (bands at 129 k-points) on 16 vCPUs (AMD EPYC).", "Together these used 29 vCPU-minutes."]}}